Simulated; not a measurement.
{"formula": "Zn7P10", "space_group": "Fdd2", "property": "phonon spectrum", "method": {"name": "harmonic phonons by finite displacements in r²SCAN", "program": "The DFT code for the forces and phonopy 4.13 for the interpolation, with our own scripts for the force constants and sums", "known_error": "In our tests of r²SCAN on insulators without moments, the highest optical frequency at Γ, without any longitudinal shift, was typically 1.3% from the measured one (91 crystals) and the entropy at 298 K 1.2% (62), with nine in ten within about 6 and 4%, but one soft polar mode was 30% too low."}, "notes": ["The force constants are from frozen waves at 5 distinct wavevectors, on a superlattice that is at least 8 Å across.", "The LO–TO splitting is from Born charges and ε∞ found by perturbation theory with r²SCAN.", "On a superlattice under 10 Å across the displacements may be off by 5% or more, since it has few of the long waves on which they rest.", "The sums over the modes are given whether or not the crystal survives to each temperature, and leave out anharmonicity and thermal expansion.", "An instability between the calculated wavevectors could be missed, as could a weak one to a uniform strain.", "The Debye temperature is that of a Debye spectrum with the same mean frequency, and can lie far from the usual one, which rests on the sound waves.", "The dispersion's lines are in the reciprocal axes of the conventional cell, and run from Γ up to the wave that doubles the primitive cell. A point with * is interpolated, which is least sure for the lowest branches, and can make a real mode imaginary. At ζ = 0 the longitudinal modes have their shift for that direction. On a superlattice under 10 Å across, a low mode with * can be off by half or more, as one was in our test of HfVGe. Only the lowest and the highest modes are listed, and … stands for the rest.", "Wavevectors q are in the reciprocal axes of the conventional cell. After ≡ comes the shortest equivalent one.", "The remaining notes are on the crystal's structure and ground state.", "The gap in r²SCAN is typically 20 to 30% too narrow, by our tests."], "structure": {"cell": {"a": 21.507, "b": 26.074, "c": 4.36}, "sites": [["Zn", "8a", 0, 0, 0], ["Zn", "16b", 0.0002, 0.2019, 0.4709], ["Zn", "16b", 0.1117, 0.2896, 0.6666], ["Zn", "16b", 0.1204, 0.4226, 0.2698], ["P", "16b", 0.036, 0.1376, 0.821], ["P", "16b", 0.0416, 0.0611, 0.6375], ["P", "16b", 0.0439, 0.4402, 0.8615], ["P", "16b", 0.0497, 0.3696, 0.5967], ["P", "16b", 0.0798, 0.2482, 0.2149]], "relaxed_in": "r²SCAN", "starting_structure": "a calculated one from the Materials Cloud three-dimensional crystals database, as copied in the data set Massive Atomic Diversity"}, "values": {"has_imaginary_modes": false, "highest_frequency_cm-1": 497, "optical_frequencies_at_gamma_cm-1": [48, 52, 68, 68, 70, 71, 77, 77, 78, 79, 81, 84, 87, 87, 88, 92, 96, 102, 103, 106, 108, 108, 111, 112, 114, 114, 117, 118, 124, 125, 125, 134, 139, 142, 146, 159, 159, 161, 167, 169, 170, 174, 174, 192, 192, 206, 208, 215, 220, 221, 221, 225, 229, 240, 242, 271, 275, 278, 281, 285, 285, 291, 295, 304, 306, 307, 312, 315, 315, 316, 316, 319, 327, 328, 328, 337, 337, 338, 344, 348, 349, 357, 357, 423, 426, 426, 428, 448, 449, 451, 453, 468, 469, 475, 477, 493, 493, 496, 496], "frequencies_at_zone_boundary_cm-1": {"q = (0, 1, 0)": [39, 39, 44, 44, 59, 59, 66, 66, 74, 74, 79, 79, 82, 82, 84, 84, 86, 86, 96, 96, 96, 96, 103, 103, 108, 108, 110, 110, 118, 118, 120, 120, 124, 124, 129, 129, 150, 150, 164, 164, 167, 167, 169, 169, 171, 171, 193, 193, 206, 206, 216, 216, 228, 228, 229, 229, 240, 240, 275, 275, 279, 279, 286, 286, 295, 295, 306, 306, 307, 307, 314, 314, 317, 317, 324, 324, 328, 328, 337, 337, 345, 345, 350, 350, 357, 357, 424, 424, 428, 428, 448, 448, 452, 452, 469, 469, 476, 476, 492, 492, 496, 496], "q = (1, 0, 0)": [44, 44, 50, 50, 56, 56, 69, 69, 74, 74, 76, 76, 82, 82, 87, 87, 90, 90, 97, 97, 101, 101, 105, 105, 107, 107, 110, 110, 112, 112, 121, 121, 124, 124, 131, 131, 152, 152, 153, 153, 160, 160, 164, 164, 178, 178, 202, 202, 208, 208, 217, 217, 222, 222, 228, 228, 241, 241, 273, 273, 279, 279, 285, 285, 294, 294, 306, 306, 311, 311, 316, 316, 320, 320, 323, 323, 330, 330, 335, 335, 341, 341, 352, 352, 355, 355, 424, 424, 427, 427, 449, 449, 451, 451, 469, 469, 476, 476, 493, 493, 496, 496], "q = (0, 0, 1) ≡ (1, 1, 0)": [48, 48, 58, 58, 61, 61, 67, 67, 70, 70, 72, 72, 83, 83, 87, 87, 91, 91, 99, 99, 102, 102, 106, 106, 107, 107, 110, 110, 111, 111, 122, 122, 123, 123, 130, 130, 134, 134, 154, 154, 165, 165, 174, 174, 175, 175, 203, 203, 203, 203, 215, 215, 225, 225, 230, 230, 239, 239, 274, 274, 278, 278, 285, 285, 295, 295, 307, 307, 309, 309, 316, 316, 318, 318, 323, 323, 331, 331, 336, 336, 341, 341, 352, 352, 356, 356, 425, 425, 427, 427, 450, 450, 450, 450, 468, 468, 476, 476, 492, 492, 496, 496], "q = (1/2, 1/2, 1/2)": [53, 54, 55, 56, 75, 75, 77, 78, 79, 84, 85, 85, 86, 92, 94, 96, 97, 98, 100, 101, 101, 105, 106, 108, 111, 111, 112, 114, 116, 118, 123, 130, 131, 133, 136, 136, 138, 139, 154, 156, 164, 166, 172, 177, 179, 181, 186, 189, 197, 198, 218, 225, 229, 229, 253, 254, 258, 260, 261, 263, 276, 278, 282, 284, 285, 287, 303, 303, 303, 304, 311, 312, 316, 321, 324, 327, 330, 331, 337, 338, 339, 342, 349, 352, 352, 353, 423, 425, 426, 427, 441, 442, 442, 444, 479, 479, 482, 482, 492, 492, 497, 497]}, "dispersion_cm-1": {"(ζ, 0, 0)": {"ζ = 0": [0, 0, 0, 48, 56, 68, 68, 70, 71, 77, 77, 78, 81, 83, 84, 87, 87, "…", 477, 493, 493, 495, 496], "ζ = 1/2*": [25, 28, 44, 49, 54, 63, 66, 70, 71, 73, 75, 78, 78, 84, 85, "…", 476, 493, 493, 496, 496], "ζ = 1": [44, 44, 50, 50, 57, 57, 69, 69, 74, 74, 76, 76, 82, 82, 87, 87, 90, 90, 97, 97, 101, 101, 105, 105, 107, 107, 110, 110, 112, 112, "…", 451, 451, 469, 469, 476, 476, 493, 493, 496, 496]}, "(0, ζ, 0)": {"ζ = 0": [0, 0, 0, 51, 52, 68, 68, 70, 71, 77, 78, 78, 79, 81, 84, 87, 87, 88, "…", 477, 493, 493, 495, 496], "ζ = 1/2*": [21, 24, 37, 49, 52, 64, 65, 67, 70, 76, 78, 80, 82, 83, 85, "…", 476, 492, 493, 496, 496], "ζ = 1": [39, 39, 44, 44, 59, 59, 66, 66, 74, 74, 79, 79, 82, 82, 85, 85, 86, 86, 96, 96, 97, 97, 103, 103, 108, 108, 110, 110, 117, 117, "…", 452, 452, 469, 469, 476, 476, 492, 492, 496, 496]}, "(0, 0, ζ)": {"ζ = 0": [0, 0, 0, 48, 52, 68, 68, 70, 71, 77, 77, 78, 79, 84, 85, 87, 88, "…", 477, 493, 493, 495, 496], "ζ = 1/2*": [53, 54, 55, 56, 74, 76, 77, 78, 80, 84, 85, 86, 87, 92, 93, "…", 482, 482, 492, 492, 497, 497], "ζ = 1": [48, 48, 58, 58, 61, 61, 67, 67, 70, 70, 72, 72, 83, 83, 87, 87, 91, 91, 99, 99, 102, 102, 105, 105, 107, 107, 110, 110, 111, 111, "…", 450, 450, 469, 469, 476, 476, 492, 492, 496, 496]}}, "density_of_states": {"bin_width_cm-1": 25, "percent_of_modes": [0, 2, 6, 12, 12, 6, 7, 4, 4, 4, 4, 6, 9, 7, 4, 0, 1, 6, 2, 7]}, "mean_frequency_cm-1": 234, "mean_frequency_by_element_cm-1": {"Zn": 133, "P": 304}, "debye_temperature_of_the_mean_frequency_K": 448, "widest_gap_cm-1": 66, "branch_groups": [{"branches": 66, "range_cm-1": [0, 296], "kinetic_energy_percent": {"Zn": 60, "P": 40}}, {"branches": 20, "range_cm-1": [302, 357], "kinetic_energy_percent": {"P": 88, "Zn": 12}}, {"branches": 4, "range_cm-1": [423, 428], "kinetic_energy_percent": {"P": 99}}, {"branches": 4, "range_cm-1": [441, 453], "kinetic_energy_percent": {"P": 99}}, {"branches": 4, "range_cm-1": [468, 482], "kinetic_energy_percent": {"P": 100}}, {"branches": 4, "range_cm-1": [492, 497], "kinetic_energy_percent": {"P": 99}}], "zero_point_energy_meV_per_atom": 43.5, "vibrational_free_energy_meV_per_atom": {"50 K": 43, "100 K": 40, "200 K": 25, "298 K": 0, "600 K": -117, "1000 K": -330}, "vibrational_entropy_J_per_K_mol_atoms": {"50 K": 2.9, "100 K": 9.1, "200 K": 20.1, "298 K": 28.4, "600 K": 44.6, "1000 K": 57.1}, "isochoric_heat_capacity_J_per_K_mol_atoms": {"50 K": 5.8, "100 K": 12.3, "200 K": 19.3, "298 K": 21.9, "600 K": 24.1, "1000 K": 24.6}, "isochoric_specific_heat_at_298_K_J_per_g_K": 0.486, "mean_on_site_force_constant_N_per_m": {"Zn": 89, "P": 195}, "rms_displacement_along_one_axis_at_298_K_Å": {"Zn": 0.114, "P": 0.084}, "rms_displacement_along_one_axis_at_0_K_Å": {"Zn": 0.05, "P": 0.048}, "rms_displacement_by_axis_at_298_K_Å": {"Zn": {"a": 0.108, "b": 0.115, "c": 0.119}, "P": {"a": 0.084, "b": 0.081, "c": 0.086}}}, "ground_state": {"method": "r²SCAN", "program": "dft", "energy_above_hull_meV_per_atom": 71, "magnetic_order": "none"}, "notes_on_the_results": {"notes": ["The optical frequencies at Γ are without the shift of the longitudinal modes, which takes none above the highest.", "The zone's boundary is listed only where a wave doubles the cell. The softest mode there has 74% of its kinetic energy on Zn and 26% on P, and moves the atoms mostly along a. Zn moves furthest."]}, "run_times": {"this_property": ["r²SCAN single point, 233 runs: from 15 s (34 atoms, 40 k-points) to 74 s (68 atoms, 20 k-points) on 16 vCPUs, summing to 2.3 h.", "r²SCAN DFPT permittivity and Born charges with their ground state (34 atoms, 36 k-points, 243-point k-mesh for the density and further k-points of its own for the field's response): 4.0 min on 16 vCPUs (AMD EPYC).", "phonopy, phonon spectrum and thermal properties from given force constants (34 atoms): 32 s on 4 vCPUs (Intel Xeon).", "phonopy, phonon density of states from given force constants (34 atoms): 12 s on 4 vCPUs (Intel Xeon).", "phonopy, phonon dispersion from given force constants (34 atoms): 2 s on 4 vCPUs (Intel Xeon).", "Together these used 38 vCPU-hours."]}}